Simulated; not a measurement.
{"material": "Cmcm FeAl₆(111) on Pm-3m LaPb₃(100)", "family": "joints between two conductors", "design": {"substrate": "LaPb3", "film": "FeAl6", "fit": 1}, "method": "One abrupt interface between two stoichiometric slabs in vacuum, at 0 K, with the film strained to the substrate. Indices are on the axes of each space group's standard setting. Each crystal was relaxed beforehand in r²SCAN+rVV10 in VASP. The learned potential PET-MAD ranked its faces and endings, and with D3 chose the arrangement, and but for magnetic metals and some other magnets set the film's thinning and inner displacements and each slab's far face, which DFT holds as they are. r²SCAN+rVV10 in our DFT code (PAW, 480 eV, dipole correction) relaxed up to 6 Å on each side of the interface, and the same atoms of each slab alone, for up to three pairs of endings. The values are those of the pair with the highest work of separation less the cost of its two cuts, which is the potential's less what the bare slabs gain in DFT.", "check_against_measurements": {"summary": "The works were compared with published values for 30 pairs. The 6 pairs of solid elements, whose values rest on estimated surface energies, were 0.27 J/m² off (root mean square), but the 24 of a metal on a carbide, nitride or boride, mostly measured as liquid drops and then raised by 28% (the median by which the solid metals' calculated surface energies exceed their liquids' measured surface tensions), were 1.3 J/m² too high on average, and their differences hardly beat predicting none (1.15 against 1.26 J/m²). The work functions of 41 faces, nearly all of elements, were 0.31 eV off, and 0.11 eV too low on average. Works between other compounds, and the distance, are unchecked. About a fifth of the library was added after this comparison: most of its magnets, ordered alloys and semimetals, every crystal of over 24 atoms, and those with Pr, Nd or a noble gas.", "properties": {"work of separation": {"bar": "missed, with an error in a change of 1.18 J/m², against a bar of 0.45 and 1.44 for predicting no change", "least_change_taken_as_resolved": "1.45 J/m²"}, "contact potential": {"bar": "missed, with an error in a change of 0.41 eV, against a bar of 0.30 and 0.82 for predicting no change", "least_change_taken_as_resolved": "0.45 eV"}}}, "warnings": ["Nothing tests how far the two crystals would react in time, or whether this interface could be grown. Other faces, endings or oxygen contents can give very different values."], "substrate": {"formula": "LaPb3", "space_group": "Pm-3m", "lattice_lengths_A": [4.921, 4.921, 4.921], "face": "(100)", "cells_in_the_ending": 1, "outer_planes_before_relaxing": "LaPb, Pb₂ at 2.5 Å", "on_the_relaxed_bare_face": "each element's outermost atom lies at a depth of 0.0 Å for Pb and 0.3 Å for La", "bare_work_function_eV": 3.38}, "film": {"formula": "FeAl6", "space_group": "Cmcm", "lattice_lengths_A": [7.368, 6.39, 8.665], "face": "(111)", "cells_in_the_ending": 1, "outer_planes_before_relaxing": "Al₂, FeAl₂ at 0.5 Å, Al at 0.8 Å, Al at 1.3 Å", "on_the_relaxed_bare_face": "each element's outermost atom lies at a depth of 0.0 Å for Al and 0.8 Å for Fe", "note": "The lattice lengths are the unstrained crystal's, and the bare levels the strained film's.", "bare_work_function_eV": 4.35}, "fit": "1 cell of FeAl₆(111) on 2 of LaPb₃(100), with [1-10] along [010], in 48.4 Å² and 66 atoms; the film is strained by +3.7% and −3.5% in the plane and +0.5% along its normal", "values": {"work_of_separation_J_per_m2": 1.81, "shortest_distance_across_A": 2.75, "contact_potential_eV": 0.98}, "standard_errors": {}, "definitions": {"work_of_separation_J_per_m2": "The energy to part the interface into two relaxed slabs, with the film still strained.", "shortest_distance_across_A": "The shortest distance between an atom of the substrate and one of the film.", "contact_potential_eV": "The film's work function less the substrate's, on the bare faces that join."}, "search": ["the learned potential PET-MAD, with D3's dispersion, relaxed 32 placings of 2 pairs of endings, and has a work of separation of 1.95 J/m² for this one", "LaPb₃ ends, before relaxing and in one cell of its face, in LaPb, Pb₂ at 2.5 Å", "FeAl₆ ends, before relaxing and in one cell of its face, in Al₂, FeAl₂ at 0.5 Å, Al at 0.8 Å, Al at 1.3 Å"], "other_endings": ["in the same DFT with LaPb₃ ending in Pb₂, LaPb at 2.5 Å, which ranks 0.40 J/m² behind: contact potential +0.18 eV and work of separation 1.38 J/m², with a bare work function of 4.17 eV for LaPb₃ and Fe–Pb nearest across (its joined cell's furthest atom, of Al, moved 0.31 Å)"], "bonding": "shortest distance across 2.75 Å (Al–Pb, the film's atom first); contacts within 1.17 times their covalent radii and 0.7 Å of both atoms' shortest: Al–Pb 6.2 per nm² at 2.75–3.00 Å, Fe–Pb 2.1 per nm² at 3.02 Å, Al–La 14.5 per nm² at 3.16–3.45 Å, Fe–La 2.1 per nm² at 3.63 Å", "structure": {"cell_A": [[4.921, 0.0, 0.0], [0.0, 9.842, 0.0], [0.0, 0.0, 40.32]], "symbols": "Pb Pb La Pb Pb Pb La Pb Pb Pb La Pb Pb Pb La Pb Pb Pb La Pb Pb Pb La Pb Al Al Al Al Fe Al Al Al Al Fe Al Al Al Al Al Al Al Al Fe Al Al Al Al Fe Al Al Al Al Al Al Al Al Fe Al Al Al Al Fe Al Al Al Al", "substrate_atoms": 24, "positions_from_the_learned_potential_A": [[0.0, 2.46, 7.12], [2.45, 9.83, 7.11], [4.91, 9.84, 9.88], [2.46, 2.45, 9.38], [0.0, 2.46, 12.21], [2.46, 0.0, 12.21], [0.0, 0.0, 14.67], [2.46, 2.46, 14.67], [4.9, 2.44, 17.1], [2.48, 0.05, 17.16], [0.05, 9.83, 19.53], [2.29, 2.62, 19.82], [0.0, 7.38, 7.12], [2.45, 4.91, 7.11], [4.91, 4.92, 9.88], [2.46, 7.38, 9.38], [0.0, 7.38, 12.21], [2.46, 4.92, 12.21], [0.0, 4.92, 14.67], [2.46, 7.38, 14.67], [0.03, 7.43, 17.08], [2.46, 4.94, 17.03], [4.91, 4.97, 19.39], [2.51, 7.3, 19.79], [0.88, 0.59, 33.09], [2.33, 3.12, 33.21], [3.68, 5.74, 32.78], [1.27, 7.42, 32.86], [3.29, 1.02, 32.49], [3.73, 8.5, 32.81], [4.69, 2.94, 32.13], [1.23, 5.03, 31.69], [2.18, 9.31, 30.84], [2.53, 6.87, 30.79], [4.64, 0.66, 30.65], [2.29, 2.28, 30.59], [3.7, 4.74, 30.27], [0.07, 7.36, 30.33], [0.23, 2.84, 28.94], [1.54, 5.4, 28.98], [3.03, 7.9, 28.59], [0.72, 9.59, 28.53], [2.65, 3.28, 28.35], [3.21, 0.86, 28.31], [4.05, 5.15, 27.67], [0.59, 7.28, 27.29], [1.49, 1.73, 26.64], [1.99, 9.15, 26.58], [3.97, 2.85, 26.43], [1.62, 4.53, 26.38], [3.08, 7.04, 25.99], [4.42, 9.61, 26.03], [4.52, 5.13, 24.69], [0.9, 7.68, 24.7], [2.43, 0.29, 24.32], [0.11, 1.91, 24.34], [2.06, 5.55, 24.14], [2.58, 3.13, 24.11], [3.33, 7.48, 23.34], [0.09, 9.48, 22.82], [0.81, 4.0, 22.44], [1.44, 1.62, 22.46], [3.26, 5.11, 22.05], [0.84, 6.71, 22.2], [2.54, 9.45, 21.68], [3.94, 2.03, 21.93]], "relaxed_positions_A": [[0.0, 2.46, 7.12], [2.45, 9.83, 7.11], [4.91, 9.84, 9.88], [2.46, 2.45, 9.38], [0.0, 2.46, 12.21], [2.46, 0.0, 12.21], [0.0, 0.0, 14.67], [2.46, 2.46, 14.67], [4.87, 2.45, 17.09], [2.46, 0.07, 17.16], [0.01, 9.89, 19.57], [2.33, 2.62, 19.84], [0.0, 7.38, 7.12], [2.45, 4.91, 7.11], [4.91, 4.92, 9.88], [2.46, 7.38, 9.38], [0.0, 7.38, 12.21], [2.46, 4.92, 12.21], [0.0, 4.92, 14.67], [2.46, 7.38, 14.67], [0.0, 7.43, 17.12], [2.46, 4.96, 17.06], [4.91, 4.93, 19.41], [2.46, 7.32, 19.78], [0.89, 0.58, 33.18], [2.34, 3.11, 33.3], [3.69, 5.73, 32.87], [1.28, 7.41, 32.95], [3.3, 1.02, 32.58], [3.75, 8.49, 32.9], [4.71, 2.93, 32.22], [1.24, 5.02, 31.78], [2.19, 9.3, 30.93], [2.54, 6.86, 30.88], [4.65, 0.65, 30.74], [2.31, 2.28, 30.68], [3.71, 4.74, 30.36], [0.08, 7.35, 30.42], [0.24, 2.83, 29.03], [1.55, 5.39, 29.07], [3.04, 7.89, 28.68], [0.73, 9.58, 28.62], [2.66, 3.27, 28.44], [3.22, 0.85, 28.4], [4.06, 5.14, 27.76], [0.61, 7.28, 27.38], [1.49, 1.72, 26.71], [2.02, 9.14, 26.67], [3.98, 2.86, 26.51], [1.64, 4.52, 26.45], [3.1, 7.03, 26.05], [4.44, 9.57, 26.11], [4.52, 5.12, 24.73], [0.91, 7.67, 24.77], [2.41, 0.29, 24.4], [0.1, 1.89, 24.42], [2.05, 5.54, 24.21], [2.58, 3.12, 24.18], [3.33, 7.44, 23.36], [0.06, 9.47, 22.91], [0.8, 3.97, 22.49], [1.42, 1.6, 22.53], [3.25, 5.08, 22.09], [0.86, 6.7, 22.23], [2.49, 9.39, 21.77], [3.9, 2.0, 22.01]], "largest_force_eV_per_A": 0.015}, "run_times": ["structure search with the learned potential PET-MAD and D3 (66 atoms): 96 s on 16 vCPUs (Intel Xeon).", "r²SCAN+rVV10 relaxation of a slab in our DFT code, 5 runs (24 to 66 atoms): 34 to 105 s each on 16 vCPUs (Intel Xeon).", "r²SCAN+rVV10 single point of a slab in our DFT code, 5 runs (24 to 66 atoms): 38 to 189 s each on 16 vCPUs (Intel Xeon)."]}